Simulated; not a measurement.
{"formula": "C15H20N2O3", "space_group": "Cc", "property": "band gap", "method": {"name": "HSE06, without phonons or spin–orbit coupling, but for the values that name the coupling", "program": "dft", "known_error": "In our tests on crystals of molecules or rare-gas atoms, HSE06's gap was 2 to 4.6 eV narrower than our G₀W₀'s and 3.8 narrower than one measured band gap, though 0.3 above one edge of absorption."}, "notes": ["Coordinates of k are in the reciprocal axes of the conventional cell."], "structure": {"cell": {"a": 6.545, "b": 12.605, "c": 16.529, "beta": 94.12}, "sites": [["C", "4a", 0, 0.0566, 0], ["C", "4a", 0.0104, 0.374, 0.2728], ["C", "4a", 0.0484, 0.3854, 0.3546], ["C", "4a", 0.0642, 0.3381, 0.9225], ["C", "4a", 0.0972, 0.3406, 0.7775], ["C", "4a", 0.1372, 0.3979, 0.5245], ["C", "4a", 0.1648, 0.3323, 0.007], ["C", "4a", 0.1839, 0.3313, 0.8562], ["C", "4a", 0.2504, 0.4069, 0.3879], ["C", "4a", 0.2674, 0.1368, 0.3293], ["C", "4a", 0.2912, 0.1298, 0.1782], ["C", "4a", 0.3554, 0.4034, 0.2509], ["C", "4a", 0.3537, 0.1469, 0.4081], ["C", "4a", 0.3868, 0.1423, 0.2628], ["C", "4a", 0.4039, 0.4165, 0.3319], ["H", "4a", 0.0618, 0.0687, 0.8522], ["H", "4a", 0.06, -0.0094, 0.9664], ["H", "4a", 0.0265, 0.4632, 0.5235], ["H", "4a", 0.0568, 0.3236, 0.5108], ["H", "4a", 0.0559, 0.1649, 0.5869], ["H", "4a", 0.1034, 0.1248, 0.9978], ["H", "4a", 0.1036, 0.1248, 0.3184], ["H", "4a", 0.1303, 0.3681, 0.1593], ["H", "4a", 0.1265, 0.1449, 0.176], ["H", "4a", 0.1919, 0.3327, 0.7265], ["H", "4a", 0.2114, 0.392, 0.5853], ["H", "4a", 0.2574, 0.1445, 0.4588], ["H", "4a", 0.2953, 0.1556, 0.5934], ["H", "4a", 0.3468, 0.3183, 0.8683], ["H", "4a", 0.312, 0.0488, 0.156], ["H", "4a", 0.3578, 0.1843, 0.1361], ["H", "4a", 0.3596, 0.143, 0.7441], ["H", "4a", 0.4232, 0.1231, 0.8933], ["H", "4a", 0.4702, 0.4062, 0.2068], ["H", "4a", 0.4951, 0.4691, 0.5625], ["O", "4a", 0.0515, 0.3445, 0.0656], ["O", "4a", 0.1752, 0.1529, 0.6252], ["O", "4a", 0.3546, 0.3173, 0.0145], ["N", "4a", 0.1618, 0.3828, 0.2218], ["N", "4a", 0.2939, 0.4169, 0.4679]], "relaxed_in": "r²SCAN+rVV10", "starting_structure": "a measured one from the Crystallography Open Database"}, "values": {"band_gap_eV": 4.54, "gap_type": "direct", "valence_top_at": "Γ", "conduction_bottom_at": "Γ", "least_direct_gap_eV": 4.54, "band_gap_with_spin_orbit_eV": 4.54}, "ground_state": {"method": "r²SCAN+rVV10", "program": "dft", "energy_above_hull_meV_per_atom": 134, "band_gap_eV": 3.71, "magnetic_order": "none"}, "notes_on_the_results": {"notes": ["The conduction bands are as low at the zone-boundary point k = (0, 1, 0), to within 0.01 eV.", "Spin–orbit coupling doesn't change the gap in r²SCAN on this structure, and so is taken not to change HSE06's.", "The remaining notes are on the crystal's structure and ground state.", "Its volume ends 6% smaller than in the measured structure from which it began. The calculation leaves out thermal and zero-point expansion."]}, "run_times": {"this_property": ["HSE06 single point with band energies (80 atoms, 9 k-points, bands at 5 k-points): 59 s on 16 vCPUs (AMD EPYC).", "r²SCAN single point, 2 runs (80 atoms): 14 s (16 k-points) and 22 s (75 k-points) on 16 vCPUs (AMD EPYC).", "r²SCAN single point with band energies, 2 runs (80 atoms, 16 k-points): 11 s (bands at 14 k-points) and 20 s (bands at 39 k-points) on 16 vCPUs (AMD EPYC).", "r²SCAN+SOC single point with band energies (80 atoms, 16 k-points, with a search for the band edges over many further k-points): 2.0 min on 16 vCPUs (AMD EPYC).", "Together these used 65 vCPU-minutes.", "Of these, the runs added for a study of the band edges with spin–orbit coupling (methods run: r²SCAN, r²SCAN+SOC) used 50 vCPU-minutes.", "A calculation may also rest on runs that weren't added for it."]}}